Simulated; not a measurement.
{"title": "Diffusion of Ag through TiC, by Ti vacancies", "series": ["Ag in conducting carbides, on a metal's site", "Guests in TiC, on the Ti site"], "method": "Plane-wave PAW DFT in our DFT code, in a neutral periodic cell of the ideal crystal, of fixed size, at 0 K, with no zero-point energy or spin–orbit coupling. The learned potentials PET-MAD-S 1.6 and PET-OMat-S 1.0 proposed starting structures, and give none of the values. r²SCAN relaxed them with quicker settings: a 2×2×2 k-mesh, a smearing of 0.2 eV, coarser grids, larger cores for a host's late metals, and plane waves that fade out around 390 eV. r²SCAN's energies are single points at those structures, on a 6×6×6 mesh (interpolated from a coarser one) with that cutoff at 450 eV and a search for lower electronic and magnetic states, and are extrapolated from a smearing of 0.1 eV to none. PBEsol, RPBE and optB86b-vdW gave single points on the coarse mesh, with spin only where r²SCAN has moments and with those structures stretched to each one's own lattice, and take r²SCAN's correction for the mesh. HSE06 did likewise at r²SCAN's lattice, for r²SCAN's lowest form and highest saddle alone, though a hybrid on so coarse a mesh is unreliable in a conductor.", "search": "As the barrier was high, each potential led a search of its own. In the one that is kept, the potential found 111 forms and tried 412 paths between them. Over both, r²SCAN made 75 relaxations, screened the saddles that could matter by single points, and made 54 climbing-image elastic bands, from bent starts. No saddle's vibrations were calculated. The search allows one vacancy, within 5.6 Å of the guest, and at most one host atom on a wrong site, so it leaves out clusters of vacancies. This is diffusion through the perfect lattice, while in a real film grain boundaries are often much faster.", "definitions": "The migration barrier is the highest saddle of the lowest path found on which the guest can travel without end, over the defect's lowest form. The pair has to travel as a whole, so the vacancy must also get round the guest, or leave it and come back. A binding energy is positive where the two attract. The activation energies are the highest saddle over the lone guest on its site, with and without the cost of making the vacancy, and hold at low temperature while few guests are paired. But where a vacancy costs less than the binding energy, most guests on these sites are paired in equilibrium, so the one with equilibrium vacancies counts from the pair, and equals the migration barrier. Clusters aren't allowed for. A guest that prefers another sort of site has to pay that difference too. A removed host atom goes to a reservoir at either of two limits. Each is where the host meets that pure element (hexagonal close-packed Ti; diamond) or, if that comes first, where the other element's vacancies cost nothing. Each method has its own limits, which are named as in r²SCAN. These are outer bounds, which ignore antisites, the host's other compounds and any that the guest would form. A relaxation volume is by how much the defect would swell a free crystal, and directions are on the conventional cell's three axes.", "known_errors": "Against measurements, the main method's activation energies with equilibrium vacancies, taken at a pure element's chemical potential or midway between the two and not at these records' narrower limits, were 51% off on average (2.25 eV, and at worst 101% too high, for Mo in MoSi₂) for 10 cases in TiC, ZrC, NbC, NiAl, MoSi₂, TiSi₂, CoSi₂ and TiN, and 9 were too high. That misses our mark for the values. The other functionals erred alike. The cell's size and the search's limits explain a part. The rest, which wasn't tested, is probably that real samples are off stoichiometry, and diffuse by clusters of defects or along boundaries. So diffusion in a real film may be many decades faster. The barrier wasn't checked apart from the other terms. In tests, a final mesh 1.6 times as dense moved 9 barriers by 0.01 eV on average (0.4% of their size, and 0.03 eV at most), and 21 vacancies' formation energies by 0.03 eV on average (1.4% of their size, and 0.13 eV at most). Cells of twice the size moved 14 barriers by 0.09 eV on average (3.0% of their size, and 0.39 eV at most), and 12 vacancies' formation energies by 0.07 eV on average (2.3% of their size, and 0.29 eV at most). VASP in our DFT code's place moved 7 barriers by 0.01 eV on average (0.3% of their size, and 0.02 eV at most), and 4 vacancies' formation energies by 0.01 eV on average (0.3% of their size, and 0.02 eV at most). The search can miss a lower path or form. Of 53 routes that a test searched again, twice as hard and with other potentials, 4 ended with a saddle or a resting form over 0.1 eV lower, and 2 with one that much higher, by up to 23% of the barrier. Binding energies are less sure in proportion. The denser mesh moved 7 of them by 0.03 eV on average (9% of their size, and 0.06 eV at most), and the larger cells moved 10 by 0.04 eV (10%, and 0.14 eV at most).", "doubts": ["Some of these results are doubtful; see the notes after them."], "host": {"name": "TiC", "structure": "rock salt", "space_group": "Fm-3m (225)", "r²SCAN lattice constants, Å": [4.328, 4.328, 4.328], "r²SCAN bulk modulus, GPa": 263, "supercell": "128 sites, at least 12.24 Å from their images", "formation energy, eV per atom": {"r²SCAN": -1.04, "PBEsol": -0.93, "RPBE": -0.88, "optB86b-vdW": -0.97}, "r²SCAN mean Bader charges, e": {"Ti": 1.79, "C": -1.79}, "r²SCAN chemical potentials, in eV from the pure elements'": {"Ti-rich (where C vacancies cost nothing)": {"Ti": -1.29, "C": -0.8}, "C-rich": {"Ti": -2.09, "C": 0.0}}}, "values": {"migration barrier, eV": {"r²SCAN": 6.13, "PBEsol": 5.88, "RPBE": 5.51, "optB86b-vdW": 5.98, "HSE06": 6.19}, "vacancy's formation energy, eV": {"against pure Ti": {"r²SCAN": 6.41, "PBEsol": 5.79, "RPBE": 5.31, "optB86b-vdW": 6.27}, "Ti-rich (where C vacancies cost nothing)": {"r²SCAN": 5.12, "PBEsol": 4.61, "RPBE": 4.05, "optB86b-vdW": 5.2}, "C-rich": {"r²SCAN": 4.32, "PBEsol": 3.94, "RPBE": 3.55, "optB86b-vdW": 4.34}}, "activation energy with equilibrium vacancies, eV": {"Ti-rich (where C vacancies cost nothing)": {"r²SCAN": 8.86, "PBEsol": 8.2, "RPBE": 7.24, "optB86b-vdW": 8.87}, "C-rich": {"r²SCAN": 8.06, "PBEsol": 7.53, "RPBE": 6.74, "optB86b-vdW": 8.01}}, "the lone vacancy": "It rebuilds itself, which gains 3.09 eV in r²SCAN with the quicker settings. Empty or shared sites: Ti, C, C. An atom of C lies off the sites, 1.49 Å from an atom of C. An atom of C lies off the sites, 1.49 Å from an atom of C.", "binding energy of the lowest pair, eV": {"r²SCAN": 2.39, "PBEsol": 2.29, "RPBE": 2.32, "optB86b-vdW": 2.32}, "activation energy at a fixed concentration of vacancies, eV": {"r²SCAN": 3.74, "PBEsol": 3.59, "RPBE": 3.19, "optB86b-vdW": 3.67}, "the path's highest hop that moves the guest": {"in which": "an atom of C moves 2.64 Å and the guest moves 1.43 Å", "its top over the lowest pair, eV": {"r²SCAN": 6.13, "PBEsol": 5.88, "RPBE": 5.51, "optB86b-vdW": 5.98, "HSE06": 6.19}}, "directions": "That barrier is for travel in all three dimensions.", "agreement": "r²SCAN, PBEsol, RPBE and optB86b-vdW put the migration barrier from 5.51 to 6.13 eV, a spread of 10% of r²SCAN's value."}, "rates": {"about": "Each is log₁₀ of a rate in s⁻¹, as ν exp(−E/kT) with that functional's energy. ν is 7.1 THz, the frequency in a sine-shaped well of the limiting hop's r²SCAN height, length and mass. That leaves out the entropy and the number of equivalent hops, which can add two or more decades, and an error of 0.1 eV is 0.75 decades at 400 °C.", "one pair's passages over the highest saddle": {"100 °C": {"r²SCAN": -69.9, "PBEsol": -66.6, "RPBE": -61.5, "optB86b-vdW": -68.0}, "400 °C": {"r²SCAN": -33.0, "PBEsol": -31.2, "RPBE": -28.4, "optB86b-vdW": -32.0}, "800 °C": {"r²SCAN": -15.9, "PBEsol": -14.8, "RPBE": -13.0, "optB86b-vdW": -15.3}}}, "the lowest form, in r²SCAN": {"form": "The guest is on a site of Ti, 0.04 Å from its centre. Empty or shared sites: C (2.1 Å from the guest), C (2.1 Å from the guest), Ti (3.0 Å from the guest). An atom of C (3.5 Å from the guest) lies off the sites, 1.46 Å from an atom of C. An atom of C (3.5 Å from the guest) lies off the sites, 1.46 Å from an atom of C.", "guest's nearest atoms' distances, Å": {"C": [2.19, 2.19, 2.28, 2.28]}, "guest's Bader charge, e": 0.11, "guest's Bader volume, Å³": 18.2, "guest's moment, μB": 0.0, "relaxation volume, Å³": 2.5, "atoms around the guest (x y z from it, Å)": "C -2.19 0.02 -0.02; C 2.19 0.02 -0.02; C 0.00 -0.01 2.28; C 0.00 -2.28 0.01; Ti -2.14 -2.19 0.02; Ti 2.14 -0.02 2.19; Ti -2.14 -0.02 2.20; Ti 2.14 -2.20 0.02; Ti 0.00 -2.18 2.18; Ti -2.26 2.12 0.03; Ti 2.26 -0.03 -2.12; Ti -2.26 -0.05 -2.14; Ti 2.26 2.14 0.05; Ti 0.00 -2.32 -2.12; Ti 0.00 2.12 2.32"}, "the highest saddle, in r²SCAN": {"on a hop in which": "an atom of C moves 2.64 Å and the guest moves 1.43 Å", "guest's nearest atoms' distances, Å": {"C": [2.01, 2.49, 2.51, 2.51, 2.58, 2.58], "Ti": [2.37]}, "guest's Bader charge, e": -0.14, "guest's Bader volume, Å³": 15.9, "guest's moment, μB": 0.0, "relaxation volume, Å³": 12.9, "atoms around the guest (x y z from it, Å)": "C -1.52 0.93 0.93; Ti 2.25 -0.52 -0.53; C -0.47 1.73 1.73; C 1.72 -0.52 1.76; C 1.72 1.76 -0.52; C 0.59 2.19 -1.24; C 0.59 -1.24 2.19; Ti -2.56 -0.45 -0.46; Ti -0.19 -2.68 -0.45; Ti -0.19 -0.45 -2.68; C -2.35 -0.18 1.68; C -2.35 1.68 -0.18; C -0.11 -2.39 1.78; C -0.11 1.78 -2.39; Ti 1.83 1.77 1.77; C 1.99 -2.58 -0.43; C 1.99 -0.43 -2.58; C -2.36 -2.55 -0.39; C -2.36 -0.38 -2.55"}, "path": {"about": "Energies here are r²SCAN's with the quicker settings, over form A, which is the lowest with the final ones. These hops can be repeated without end, and each round advances the guest by 1.53 Å along [1 -1 0] on average.", "forms": {"A": {"energy, eV": 0.0, "form": "The guest is on a site of Ti, 0.04 Å from its centre. Empty or shared sites: C (2.1 Å from the guest), C (2.1 Å from the guest), Ti (3.0 Å from the guest). An atom of C (3.5 Å from the guest) lies off the sites, 1.46 Å from an atom of C. An atom of C (3.5 Å from the guest) lies off the sites, 1.46 Å from an atom of C."}, "B": {"energy, eV": 2.92, "form": "The guest is on a site of Ti, 0.15 Å from its centre. Empty or shared sites: C (2.1 Å from the guest), C (2.1 Å from the guest), C (2.1 Å from the guest), Ti (3.0 Å from the guest). An atom of C (2.3 Å from the guest) lies off the sites, 1.48 Å from an atom of C. An atom of C (3.2 Å from the guest) lies off the sites, 1.48 Å from an atom of C. An atom of C (3.4 Å from the guest) lies off the sites, 1.48 Å from an atom of C."}, "C": {"energy, eV": 5.12, "form": "The guest is on a site of Ti, 0.07 Å from its centre. Empty or shared sites: C (2.1 Å from the guest), C (2.1 Å from the guest), C (2.1 Å from the guest), Ti (3.0 Å from the guest). An atom of C (2.1 Å from the guest) lies off the sites, 1.46 Å from an atom of C. An atom of C (3.3 Å from the guest) lies off the sites, 1.5 Å from an atom of C. An atom of C (3.6 Å from the guest) lies off the sites, 1.34 Å from an atom of C."}, "D": {"energy, eV": 3.52, "form": "The guest is on a site of Ti, 0.08 Å from its centre. Empty or shared sites: C (2.1 Å from the guest), C (2.1 Å from the guest), Ti (3.0 Å from the guest). An atom of C (3.4 Å from the guest) lies off the sites, 1.51 Å from an atom of C. An atom of C (3.6 Å from the guest) lies off the sites, 1.34 Å from an atom of C."}, "E": {"energy, eV": 3.55, "form": "The guest is on a site of Ti, 0.07 Å from its centre. Empty or shared sites: C (2.1 Å from the guest), C (2.1 Å from the guest), Ti (3.0 Å from the guest). An atom of C (3.4 Å from the guest) lies off the sites, 1.4 Å from an atom of C. An atom of C (3.4 Å from the guest) lies off the sites, 1.52 Å from an atom of C."}, "F": {"energy, eV": 3.12, "form": "The guest is on a site of Ti, 0.11 Å from its centre. Empty or shared sites: C (2.1 Å from the guest), C (2.1 Å from the guest), Ti (3.0 Å from the guest). An atom of C (3.2 Å from the guest) lies off the sites, 1.45 Å from an atom of C. An atom of C (3.4 Å from the guest) lies off the sites, 1.48 Å from an atom of C."}, "G": {"energy, eV": 3.21, "form": "The guest is on a site of Ti, 0.08 Å from its centre. Empty or shared sites: C (2.1 Å from the guest), C (2.1 Å from the guest), Ti (3.0 Å from the guest). An atom of C (3.2 Å from the guest) lies off the sites, 1.45 Å from an atom of C. An atom of C (3.5 Å from the guest) lies off the sites, 1.48 Å from an atom of C."}, "H": {"energy, eV": 2.8, "form": "The guest is on a site of Ti, 0.17 Å from its centre. Empty or shared sites: C (2.0 Å from the guest), C (2.1 Å from the guest), C (2.1 Å from the guest), Ti (2.9 Å from the guest). An atom of C (2.4 Å from the guest) lies off the sites, 1.46 Å from an atom of C. An atom of C (3.2 Å from the guest) lies off the sites, 1.46 Å from an atom of C. An atom of C (3.5 Å from the guest) lies off the sites, 1.48 Å from an atom of C."}, "I": {"energy, eV": 0.55, "form": "The guest is on a site of Ti, 0.06 Å from its centre. Empty or shared sites: C (2.1 Å from the guest), Ti (3.0 Å from the guest), C (4.8 Å from the guest). An atom of C (2.9 Å from the guest) lies off the sites, 1.47 Å from an atom of C. An atom of C (3.6 Å from the guest) lies off the sites, 1.49 Å from an atom of C."}, "J": {"energy, eV": 2.89, "form": "The guest lies off the sites, 0.98 Å from the nearest. Empty or shared sites: Ti (1.0 Å from the guest), C (1.2 Å from the guest), Ti (2.3 Å from the guest), C (3.1 Å from the guest), C (4.3 Å from the guest). An atom of C (2.2 Å from the guest) lies off the sites, 1.46 Å from an atom of C. An atom of C (2.3 Å from the guest) lies off the sites, 1.5 Å from an atom of C. An atom of C (2.8 Å from the guest) lies off the sites, 1.48 Å from an atom of C."}}, "hops": [{"from": "A", "to": "B", "in which": "an atom of C moves 1.83 Å, an atom of C moves 1.25 Å and an atom of C moves 1.16 Å", "top, eV": 3.84}, {"from": "B", "to": "C", "in which": "an atom of C moves 1.09 Å", "top, eV": 5.37}, {"from": "C", "to": "D", "in which": "an atom of C moves 1.57 Å", "top, eV": 5.47}, {"from": "D", "to": "E", "in which": "an atom of C moves 0.44 Å", "top, eV": 3.57}, {"from": "E", "to": "F", "in which": "an atom of Ti moves 2.5 Å", "top, eV": 4.58}, {"from": "F", "to": "G", "in which": "an atom of C moves 1.24 Å", "top, eV": 3.75}, {"from": "G", "to": "H", "in which": "an atom of C moves 1.29 Å", "top, eV": 3.51}, {"from": "H", "to": "B", "in which": "an atom of C moves 1.84 Å", "top, eV": 3.36}, {"from": "B", "to": "A", "in which": "an atom of C moves 1.83 Å, an atom of C moves 1.25 Å and an atom of C moves 1.16 Å", "top, eV": 3.84}, {"from": "A", "to": "I", "in which": "an atom of C moves 2.69 Å", "top, eV": 1.96}, {"from": "I", "to": "J", "in which": "an atom of C moves 2.06 Å", "top, eV": 4.77}, {"from": "J", "to": "J", "in which": "an atom of C moves 2.64 Å and the guest moves 1.43 Å", "top, eV": 6.05}, {"from": "J", "to": "I", "in which": "an atom of C moves 2.06 Å", "top, eV": 4.77}, {"from": "I", "to": "A", "in which": "an atom of C moves 2.69 Å", "top, eV": 1.96}]}, "notes_on_the_results": {"doubts": ["The search stopped with hops still untried that might give a lower path."]}, "run_times": ["r²SCAN relaxation of the perfect supercell, in our DFT code (128 atoms): 61 s on 16 vCPUs (AMD EPYC).", "r²SCAN single points at the full cutoff, on the fine mesh with a search for lower electronic states, and on the coarse mesh, in our DFT code, 5 runs (127 to 128 atoms): 269 to 951 s each on 32 vCPUs (AMD EPYC, Intel Xeon).", "single points in PBEsol, RPBE, optB86b-vdW, in our DFT code, 4 runs (127 to 128 atoms): 100 to 394 s each on 8 vCPUs (AMD EPYC).", "relaxations of a reference crystal or molecule in each functional, in our DFT code, 8 runs (1 to 8 atoms): 5 to 16 s each on 8 vCPUs (AMD EPYC, Intel Xeon).", "a search for forms and paths with the learned potential PET-OMat-S 1.0, which only proposes structures (127 atoms): 4,318 s on 8 vCPUs (AMD EPYC).", "a stretch of the search for the lowest path, which is many r²SCAN relaxations and elastic bands, in our DFT code, 12 runs (127 atoms): 726 to 4,794 s each on 16 vCPUs (AMD EPYC, Intel Xeon).", "a search for forms and paths with the learned potential PET-MAD-S 1.6, which only proposes structures (127 atoms): 16,284 s on 8 vCPUs (AMD EPYC).", "single points in HSE06, in our DFT code (127 atoms): 46 s on one H100.", "a search for single sites' forms with the learned potential PET-OMat-S 1.0, which only proposes structures, 2 runs (127 to 128 atoms): 141 to 456 s each on 4 vCPUs (AMD EPYC).", "r²SCAN relaxations of one site, in our DFT code, 2 runs (127 to 128 atoms): 77 to 619 s each on 8 vCPUs (AMD EPYC, Intel Xeon)."]}